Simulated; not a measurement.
{"formula": "MgZnSe2", "space_group": "I-42d", "property": "surface energy and band edges", "of": {"face": "(1 0 1)", "termination": "half a plane of Se, with Mg at 0.65 Å beneath it as cut"}, "method": {"name": "r²SCAN+rVV10 on a slab, with HSE06 for the band edges that are marked so", "program": "dft", "known_error": "In our tests on ten faces, ionisation energies were on average 0.4 eV off in HSE06 and 0.8 in r²SCAN, and up to 1.1 and 1.7 too low (MgO), and seven faces' affinities 0.3 and 0.4 eV off on average, and up to 0.9 and 1.2; the surface energy is untested."}, "notes": ["The cut leaves half of one plane on each side, and a face that ends in a whole plane can have very different values.", "The cut breaks 8.0 Mg–Se (2.56 Å) and 2.7 Zn–Se (2.45 Å) bonds per nm², for the two new faces together.", "The slab is bare and stoichiometric. A learned potential (PET-OMat) chose its cut and starting positions, from which r²SCAN+rVV10 relaxed it, with its middle held. A reconstruction may have been missed.", "The remaining notes are on the crystal's structure and ground state.", "The gap in r²SCAN+rVV10 is typically 20 to 30% too narrow, by our tests."], "caution": "Some of these results are doubtful; see the notes after them.", "values": {"surface_energy_J_per_m2": 0.76, "ionisation_energy_eV": 6.27, "electron_affinity_eV": 3.69, "ionisation_energy_hse06_eV": 6.61, "electron_affinity_hse06_eV": 3.55, "gap_at_face_eV": 2.58, "tensile_surface_stress_averaged_over_directions_N_per_m": 0.3, "outer_atoms_move_out_from_slab_middle_A": {"Se": 0.1}}, "structure": {"cell": {"a": 5.8, "c": 11.514}, "sites": [["Mg", "4a", 0, 0, 0], ["Zn", "4b", 0, 0, 0.5], ["Se", "8d", 0.2657, 0.25, 0.125]], "relaxed_in": "r²SCAN+rVV10", "starting_structure": "a calculated one from the Alexandria database", "slab": {"atoms": 64, "thickness_A": 20.7, "surface_cell": {"a": 5.8, "b": 12.89, "gamma": 90.0}}}, "ground_state": {"method": "r²SCAN+rVV10", "program": "dft", "energy_above_hull_meV_per_atom": 25, "magnetic_order": "none"}, "notes_on_the_results": {"notes": ["Relaxing forms new Mg–Se bonds of 2.47 Å in place of severed ones.", "It moves Mg atoms by up to 3.3 Å, so the values are of a face that has rearranged, and may no longer end as it was cut.", "The surface stress isn't converged with thickness: a thinner slab gives 0.1 N/m.", "Another cut of this face gives 0.9 J/m²."]}, "run_times": {"this_property": ["The learned potential PET-OMat, first guess at the structure, which DFT may not use (8 atoms): 11 s on 4 vCPUs (AMD EPYC).", "The learned potential PET-OMat, screening and relaxations of candidate slabs, 3 runs (at most 128 atoms): from 26 s (1 face) to 4.8 min (13 faces) on 16 vCPUs, summing to 7.1 min.", "r²SCAN+rVV10 relaxation in a fixed cell, 8 runs (cell with vacuum): from 22 s (24 atoms, 9 k-points, 3 steps) to 2.2 min (64 atoms, 6 k-points, 9 steps) on 16 vCPUs (AMD EPYC), summing to 9.1 min.", "r²SCAN+rVV10 single point, 5 runs: from 7 s (8 atoms, 54 k-points) to 55 s (24 atoms, 9 k-points, cell with vacuum) on 4 vCPUs (AMD EPYC), summing to 2.0 min.", "r²SCAN+rVV10 single point, 10 runs (cell with vacuum): from 18 s (40 atoms, 3 k-points) to 67 s (64 atoms, 8 k-points) on 16 vCPUs (AMD EPYC), summing to 7.0 min.", "r²SCAN+rVV10 single point with band energies, 4 runs (cell with vacuum): from 64 s (40 atoms, 9 k-points, bands at 20 k-points) to 3.4 min (64 atoms, 8 k-points, bands at 18 k-points) on 16 vCPUs (AMD EPYC), summing to 9.7 min.", "r²SCAN+rVV10 single point with band energies, 2 runs (8 atoms, bands at 1 k-point): 8 s (75 k-points) and 9 s (32 k-points) on 4 vCPUs (AMD EPYC).", "HSE06 single point (8 atoms, 75 k-points): 13 s on 16 vCPUs (AMD EPYC).", "HSE06 single point, 4 runs (cell with vacuum): from 4.3 min (24 atoms, 4 k-points) to 92 min (48 atoms, 3 k-points) on 16 vCPUs (AMD EPYC), summing to 3.5 h.", "Together these used 65 vCPU-hours.", "These runs were for 4 cuts of its faces together."]}}